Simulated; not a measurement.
{"material": "amorphous Ge₃₄Sb₁₂Te₅₄", "nominal_atomic_percent": {"Ge": 34.0, "Sb": 12.0, "Te": 54.0}, "how_its_cells_were_made": "A learned potential (a NEP) cooled 6 melts of about 100 atoms (starting temperature 1200 K) at 2.1 to 6.3 K/ps, under 0.3 GPa, and another, PET-MAD, annealed them. VASP, in r²SCAN+rVV10 without spin, then relaxed each glass's atoms and volume at 0 K. The melts were cooled under a load, which was chosen to bring six trial glasses near their measured densities. So fast a quench leaves more disorder than a real glass has, and the composition may really crystallise or unmix.", "cell": "Number 2 of 6. One cell's values scatter about the glass's.", "atoms_in_the_cell": {"Ge": 34, "Sb": 12, "Te": 54}, "structure": {"method": "A learned potential's quench, last relaxed in r²SCAN+rVV10 by our DFT code.", "cubic_cell_side_angstrom": 14.777, "positions_angstrom": {"Ge": [[5.66, 0.31, 7.98], [2.37, 4.08, 4.94], [14.32, 13.02, 12.85], [6.42, 7.63, 12.72], [2.51, 4.5, 13.76], [2.08, 13.06, 12.32], [3.41, 6.83, 1.78], [7.76, 0.5, 9.39], [13.62, 10.77, 9.35], [14.72, 10.62, 3.34], [1.24, 5.19, 7.51], [11.16, 1.44, 7.08], [13.13, 5.31, 10.07], [11.95, 10.72, 5.7], [0.02, 1.93, 2.95], [7.34, 5.37, 5.06], [1.15, 7.46, 4.58], [11.72, 14.76, 8.97], [2.61, 13.9, 3.39], [4.2, 13.36, 9.14], [12.61, 9.67, 13.44], [9.31, 12.42, 14.22], [6.03, 9.92, 9.9], [9.14, 4.29, 1.95], [11.7, 11.59, 2.19], [4.65, 9.11, 1.47], [4.42, 10.16, 12.21], [12.81, 3.37, 6.83], [11.07, 5.42, 13.26], [12.91, 7.52, 7.08], [9.61, 13.92, 12.2], [1.37, 12.35, 6.36], [5.54, 3.12, 1.93], [0.17, 2.08, 12.27]], "Sb": [[8.09, 1.64, 4.93], [10.87, 1.31, 13.1], [6.85, 13.14, 2.53], [4.11, 1.8, 12.06], [13.82, 5.11, 1.31], [1.33, 9.19, 13.77], [6.69, 4.94, 7.8], [9.26, 7.23, 9.74], [4.6, 2.9, 7.71], [0.39, 14.25, 1.97], [5.54, 9.13, 6.4], [9.14, 8.91, 3.38]], "Te": [[10.57, 13.85, 1.19], [2.58, 0.07, 5.89], [9.79, 4.48, 4.6], [8.2, 9.37, 11.42], [5.58, 12.48, 11.22], [5.34, 3.64, 13.99], [13.44, 0.51, 14.03], [7.32, 10.84, 7.78], [2.01, 3.51, 2.26], [8.36, 5.77, 13.51], [2.5, 11.35, 4.06], [4.87, 2.8, 4.9], [14.36, 5.47, 5.22], [11.3, 5.37, 7.95], [14.09, 11.46, 0.23], [12.29, 11.74, 11.59], [0.11, 7.18, 9.12], [13.55, 13.11, 4.01], [3.34, 10.99, 14.77], [6.9, 8.81, 0.26], [10.59, 0.21, 4.86], [11.52, 7.44, 11.44], [6.77, 12.73, 14.54], [3.58, 6.62, 4.83], [8.92, 2.42, 8.02], [8.19, 4.82, 10.9], [6.69, 5.67, 2.42], [3.35, 7.13, 13.68], [5.99, 10.51, 3.36], [7.93, 1.73, 1.94], [11.89, 2.06, 10.63], [14.28, 4.67, 13.26], [2.13, 1.06, 13.94], [8.11, 7.83, 5.84], [11.8, 8.37, 4.31], [12.42, 2.8, 2.2], [3.32, 11.22, 7.92], [0.93, 7.97, 2.0], [1.9, 10.35, 11.15], [9.59, 11.51, 4.38], [11.54, 6.76, 0.78], [4.5, 14.57, 1.79], [5.14, 7.21, 8.59], [0.24, 9.54, 5.92], [0.15, 1.68, 5.58], [10.23, 9.98, 14.66], [7.67, 0.98, 11.97], [11.35, 9.69, 8.19], [6.76, 14.0, 5.9], [13.67, 13.23, 8.17], [2.12, 14.62, 10.09], [14.67, 3.14, 8.75], [2.74, 4.03, 11.08], [9.58, 13.28, 9.58]]}}, "density": {"method": "The volume that VASP's r²SCAN+rVV10 gave after the learned potential's quench.", "known_error": "It was about 4% under the measured density in 32 chalcogenide glasses and films.", "g_per_cm3": 5.57}, "thermal_conductivity": {"method": "Calculated by the harmonic theory of Allen and Feldman, in r²SCAN+rVV10 without spin, by our plane-wave PAW DFT code. That relaxed the cell's atoms again at its volume, to 0.003 eV/Å, and found its force constants by perturbation theory, at 300 eV and Γ. They were interpolated to 4×4×4 wavevectors. The long-ranged forces of the Born charges are left out in this cell, where the filled and empty levels at that k-point, which may be a defect's, lie within 0.5 eV, and the levels there are smeared by 0.05 eV. A mode's diffusivity sums its couplings to the others by the heat flux, and we gave that sum's delta function a Gaussian's standard deviation of 0.3 meV, which is four spacings of the lower half of the modes. The modes have Bose–Einstein statistics, and the structure is frozen at every temperature. Anharmonicity, the long free paths of sound waves, any electrons' heat and a film's interfaces are left out.", "known_error": "It usually reads low, and it failed its check on changes. For about 35 chalcogenide glasses and films at room temperature, it gave a median of about 0.75 of the measured value, and 0.6 to 1.15 for eight in ten. Most bulk selenides read about 0.7, as did Ge₂Sb₂Te₅, the best-measured film, while one laboratory's films and two Te-rich glasses mostly read high. It followed the changes among bulk Ge–Ga–Se glasses, but among like tellurides it did worse than assuming none. Other temperatures are unchecked, and many such glasses soften or crystallise below 600 K.", "cautions": ["Some of these results are doubtful; see the notes after them."], "at_300_k_w_per_m_k": 0.164, "along_x_y_and_z_at_300_k_w_per_m_k": [0.176, 0.16, 0.157], "by_temperature_w_per_m_k": {"100 K": 0.154, "150 K": 0.16, "200 K": 0.163, "250 K": 0.164, "300 K": 0.164, "400 K": 0.165, "500 K": 0.165, "600 K": 0.166}, "notes_on_the_results": {"cautions": ["In this cell, some interpolated modes away from Γ are imaginary, and are left out."]}}, "notes_on_the_results": {"remarks": ["6 of the 6 melts showed Bragg peaks at first, and ended amorphous only when cooled again, faster."]}, "run_times": ["r²SCAN+rVV10 relaxation, perturbation theory and Allen–Feldman sums in our DFT code (100 atoms): 2,432 s on 16 vCPUs (AMD EPYC)."]}